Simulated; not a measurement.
{"material": "amorphous SiO₂/largely crystalline HfO₂ with an oxide layer of 50% Sc and 50% Sr", "family": "dipole layers between amorphous silica and largely crystalline hafnia", "design": {"dopant": "Sr", "codopant": "Sc", "share": 50}, "added_cations_1e14_per_cm2": {"Sc": 3.63, "Sr": 3.63}, "method": "Learned potentials made this structure. NEP89 quenched the two films, and PET-MAD relaxed them, and then, with every mass set to 25 u, melted the middle of the stack at 5000 K, held it at 3200 K for 4.5 ps, cooled it to 1400 K in 9 ps and then to 100 K, and relaxed it. r²SCAN at 500 eV (PAW, Γ point, dipole correction) then relaxed it for up to 12 steps, towards 0.12 eV/Å. Atoms tagged 0 stayed where the potentials put them, and those tagged 2 moved as one body. The undoped stacks' and crystalline oxides' values were calculated beforehand in the DFT code, with the same PAW files. A threshold shift is the vacuum step of a blank, which is the same stack with a layer of HfO₂, less this stack's.", "check_against_measurements": "This method missed its check: for six elements, differences between mean shifts were 0.32 V off, where 0.25 was allowed and predicting no change gives 0.44. That supports a large change's direction, and not its size. The other quantities are unchecked. Measured with Sc alone, in other stacks: −0.05 V for a whole film of its oxide, with fixed charge taken out (Adachi et al., ECS Transactions 11(4), 157, 2007). Measured with Sr alone, in other stacks: the most negative of five caps of unknown dose (Kirsch et al., Applied Physics Letters, 2008), whose shifts were 0.25 to 0.6 V in size (Sivasubramani et al., VLSI Symposium 2007).", "limits": "There is no silicon channel, gate metal or fixed charge, and the layer was put at the interface by hand. The potentials have no explicit long-range electrostatics. PET-MAD's energies favour large dipoles more than r²SCAN's do, so it probably exaggerates differences between layers. The slab's free faces can set its gap. The melt's height is fixed by an assumed volume for each oxide, which the added thickness mostly repeats.", "note": "This is one small glass. Its step scatters from glass to glass by 0.6 to 1.2 V, depending on the layer, so only the mean of many is a prediction. A state's shares are as the DFT code divides it among the atoms, and another division would give other shares.", "zero_of_the_shifts": "The blank only adds HfO₂ to HfO₂, which should shift nothing, yet its vacuum step lies 0.26 ± 0.05 V from that of the stack with no layer, for an unknown cause. So the zero of these shifts is unsure by about that much, and those from the blank were mostly more negative than the measured ones.", "threshold_shift_of_all_cells_V": {"mean": -0.715, "standard_error": 0.079, "cells": 128, "mean_from_the_stack_with_no_layer": -0.45}, "r2SCAN": {"vacuum_step_hafnia_less_silica_eV": -2.13, "slab_gap_eV": 3.231, "highest_filled_state_shares": {"O": 0.95, "Si": 0.02, "Hf": 0.01, "Sc": 0.01, "Sr": 0.01}, "lowest_empty_state_shares": {"O": 0.39, "Si": 0.0, "Hf": 0.61, "Sc": 0.0, "Sr": 0.0}, "threshold_shift_V": 0.272, "largest_force_left_eV_per_angstrom": 0.156, "dopants": {"Sc": {"effective_coordination_number": 4.39, "oxygen_bond_angstrom": 2.033, "share_of_its_oxygens_on_Si": 0.59, "share_of_its_oxygens_on_Hf": 0.41}, "Sr": {"effective_coordination_number": 4.94, "oxygen_bond_angstrom": 2.532, "share_of_its_oxygens_on_Si": 0.72, "share_of_its_oxygens_on_Hf": 0.22}}, "Si_O_Si_bridges": 38, "oxygens_on_one_Si": 19, "O_O_bonds": 0}, "structure_from_the_learned_potentials": {"cell_angstrom": [10.5, 10.5, 29.0], "elements": "O O Si O Si O O O O O Si Si O O O O O O O Si O O Si O O O O O Si O O O O Si O Si O Si O O Si O O O Si O O O Si O Si Si Si Si Si O O O O O O O O O Si Si Si Si O Si O Si Hf O O O Hf Hf O O O O O O Hf Hf O O O O O O O O O O O O O O O Hf Hf O O Hf Hf O O Hf Hf O O O Hf O O Hf Hf Hf O Hf O O O O O Hf O O Hf Hf O Hf O O O O Hf Hf O O Hf Hf Sc O Sc O Sr O Sr O Sr O Sc O O Sr O O Sc O", "tags": "000100110111100000111011001101010000010101100100101111111100111110000000112212212121222121111221222222112111122221221122112121122211211112121112111111111111111111", "positions_angstrom": [[3.497, 2.172, 6.276], [4.709, 10.22, 8.603], [0.591, 2.062, 8.638], [7.347, 2.534, 9.308], [2.102, 1.363, 6.286], [1.678, 7.81, 5.178], [0.877, 2.131, 10.203], [2.98, 3.394, 11.29], [9.574, 1.588, 8.294], [8.539, 0.631, 10.574], [6.83, 4.01, 9.81], [8.384, 7.856, 11.792], [5.467, 3.859, 10.716], [1.025, 2.388, 5.62], [9.637, 4.157, 6.369], [4.038, 8.484, 5.83], [7.383, 0.137, 8.245], [5.687, 0.768, 6.436], [4.979, 8.263, 10.539], [2.979, 1.084, 15.571], [10.357, 5.972, 10.219], [10.448, 8.305, 8.911], [4.294, 1.022, 9.423], [7.914, 4.636, 10.787], [1.365, 6.654, 7.558], [8.922, 6.267, 7.989], [8.323, 7.658, 10.196], [2.394, 7.94, 9.828], [2.509, 8.99, 5.936], [8.304, 1.212, 13.18], [2.26, 10.498, 5.411], [3.578, 0.841, 10.754], [4.19, 7.248, 8.206], [8.236, 1.189, 9.113], [9.948, 6.637, 5.643], [6.011, 10.142, 7.577], [7.526, 5.428, 5.949], [3.902, 7.297, 9.802], [5.747, 3.474, 6.35], [4.5, 8.58, 13.112], [4.978, 2.168, 6.89], [9.364, 4.864, 13.907], [6.832, 7.602, 12.303], [4.911, 2.234, 8.533], [9.001, 5.64, 6.497], [5.459, 9.618, 15.768], [5.216, 6.1, 6.31], [1.629, 1.094, 7.834], [1.481, 2.81, 11.567], [0.963, 3.523, 7.998], [5.599, 8.69, 11.995], [9.538, 6.976, 9.314], [4.054, 9.108, 16.35], [4.146, 4.541, 11.413], [8.511, 4.263, 15.124], [3.825, 5.829, 10.435], [2.866, 9.898, 15.544], [1.176, 1.683, 12.711], [6.573, 4.87, 8.403], [2.074, 9.091, 7.488], [4.103, 7.469, 16.489], [6.381, 10.184, 11.917], [8.807, 9.323, 12.305], [4.224, 5.064, 12.933], [7.973, 0.171, 12.013], [6.244, 4.941, 6.796], [4.938, 7.596, 6.838], [1.471, 7.997, 8.484], [6.199, 8.6, 7.11], [1.042, 6.544, 5.959], [1.518, 5.007, 5.676], [0.704, 3.779, 6.395], [9.774, 8.881, 19.566], [6.707, 7.601, 17.858], [6.374, 6.433, 22.007], [9.874, 3.91, 21.817], [6.16, 3.863, 19.673], [8.124, 5.317, 22.299], [8.12, 9.196, 23.753], [8.19, 10.311, 20.157], [6.374, 3.908, 21.815], [8.176, 4.732, 19.883], [2.874, 6.432, 22.008], [6.399, 10.197, 18.292], [4.623, 5.318, 22.299], [1.122, 0.07, 22.285], [8.127, 6.758, 23.819], [1.129, 5.071, 20.252], [9.873, 1.189, 21.999], [2.172, 7.587, 18.6], [9.985, 7.249, 18.281], [3.904, 1.633, 16.813], [4.368, 2.702, 19.57], [4.621, 9.197, 23.757], [4.624, 6.757, 23.822], [3.058, 5.261, 18.072], [6.371, 9.16, 21.803], [4.622, 3.944, 23.768], [9.874, 6.435, 21.997], [4.621, 1.502, 23.814], [9.874, 9.163, 21.801], [6.374, 7.907, 23.39], [4.641, 6.511, 18.238], [4.504, 10.459, 20.188], [2.874, 9.158, 21.803], [8.211, 6.144, 18.165], [10.115, 3.798, 19.701], [1.428, 2.892, 18.855], [6.618, 2.219, 18.633], [1.122, 5.318, 22.298], [9.874, 7.905, 23.384], [1.124, 3.944, 23.77], [1.123, 1.501, 23.816], [0.701, 4.105, 12.099], [2.874, 7.906, 23.39], [2.872, 1.184, 21.998], [9.483, 7.018, 12.61], [4.844, 1.035, 18.477], [9.873, 2.651, 23.397], [6.373, 2.65, 23.395], [6.996, 3.89, 14.713], [0.536, 3.029, 16.904], [8.122, 3.943, 23.771], [8.112, 8.084, 15.127], [2.872, 3.908, 21.814], [4.725, 7.837, 19.733], [4.62, 5.182, 20.193], [4.622, 0.068, 22.283], [1.118, 6.756, 23.819], [6.373, 1.185, 22.001], [8.169, 0.924, 18.136], [2.848, 4.06, 19.653], [8.123, 1.501, 23.818], [2.91, 9.047, 19.644], [3.685, 1.46, 14.201], [8.143, 7.621, 19.973], [7.748, 0.714, 16.246], [1.122, 9.196, 23.756], [1.12, 6.317, 17.341], [8.123, 0.071, 22.284], [8.311, 5.378, 16.349], [0.205, 9.923, 14.168], [6.552, 8.798, 19.721], [2.873, 2.65, 23.393], [9.906, 8.12, 14.432], [9.147, 9.677, 17.874], [9.514, 5.074, 11.816], [1.48, 4.545, 16.178], [2.648, 10.177, 12.815], [1.413, 1.61, 15.753], [6.147, 1.639, 14.559], [6.17, 5.151, 18.159], [1.766, 5.266, 13.953], [1.085, 9.89, 20.03], [7.291, 9.206, 16.438], [0.805, 7.099, 15.56], [9.551, 2.303, 18.47], [6.022, 6.2, 14.235], [10.195, 4.816, 18.004], [9.469, 2.948, 15.62], [10.246, 1.256, 14.095], [3.76, 9.732, 17.889]]}, "structure_after_r2SCAN": {"cell_angstrom": [10.5, 10.5, 29.0], "elements": "O O Si O Si O O O O O Si Si O O O O O O O Si O O Si O O O O O Si O O O O Si O Si O Si O O Si O O O Si O O O Si O Si Si Si Si Si O O O O O O O O O Si Si Si Si O Si O Si Hf O O O Hf Hf O O O O O O Hf Hf O O O O O O O O O O O O O O O Hf Hf O O Hf Hf O O Hf Hf O O O Hf O O Hf Hf Hf O Hf O O O O O Hf O O Hf Hf O Hf O O O O Hf Hf O O Hf Hf Sc O Sc O Sr O Sr O Sr O Sc O O Sr O O Sc O", "tags": "000100110111100000111011001101010000010101100100101111111100111110000000112212212121222121111221222222112111122221221122112121122211211112121112111111111111111111", "positions_angstrom": [[3.497, 2.172, 6.276], [4.709, 10.22, 8.603], [0.591, 2.062, 8.638], [7.359, 2.528, 9.304], [2.102, 1.363, 6.286], [1.678, 7.81, 5.178], [0.871, 2.208, 10.206], [2.952, 3.446, 11.443], [9.574, 1.588, 8.294], [8.56, 0.607, 10.554], [6.826, 3.995, 9.778], [8.391, 7.765, 11.782], [5.439, 3.772, 10.627], [1.025, 2.388, 5.62], [9.637, 4.157, 6.369], [4.038, 8.484, 5.83], [7.383, 0.137, 8.245], [5.687, 0.768, 6.436], [5.029, 8.204, 10.494], [3.007, 0.77, 15.448], [10.381, 5.921, 10.197], [10.448, 8.305, 8.911], [4.277, 1.026, 9.401], [7.867, 4.66, 10.765], [1.365, 6.654, 7.558], [8.922, 6.267, 7.989], [8.332, 7.584, 10.191], [2.401, 7.927, 9.834], [2.509, 8.99, 5.936], [8.334, 1.089, 13.148], [2.26, 10.498, 5.411], [3.534, 0.891, 10.719], [4.19, 7.248, 8.206], [8.236, 1.189, 9.113], [9.948, 6.637, 5.643], [6.011, 10.142, 7.577], [7.526, 5.428, 5.949], [3.908, 7.27, 9.792], [5.747, 3.474, 6.35], [4.449, 8.562, 13.018], [4.978, 2.168, 6.89], [8.712, 4.625, 13.666], [6.842, 7.549, 12.3], [4.911, 2.234, 8.533], [9.001, 5.64, 6.497], [5.545, 9.363, 15.625], [5.216, 6.1, 6.31], [1.629, 1.094, 7.834], [1.461, 2.779, 11.624], [0.963, 3.523, 7.998], [5.606, 8.617, 11.969], [9.561, 6.946, 9.309], [4.142, 8.806, 16.17], [4.204, 4.51, 11.377], [8.391, 3.887, 15.055], [3.818, 5.803, 10.438], [2.918, 9.592, 15.426], [1.158, 1.56, 12.657], [6.573, 4.87, 8.403], [2.074, 9.091, 7.488], [4.212, 7.167, 16.3], [6.405, 10.108, 11.894], [8.841, 9.238, 12.223], [4.469, 5.018, 12.877], [7.997, 0.08, 11.96], [6.244, 4.941, 6.796], [4.938, 7.596, 6.838], [1.471, 7.997, 8.484], [6.199, 8.6, 7.11], [1.042, 6.544, 5.959], [1.518, 5.007, 5.676], [0.704, 3.779, 6.395], [9.881, 8.543, 19.392], [6.813, 7.302, 17.691], [6.496, 6.026, 21.835], [9.996, 3.503, 21.646], [6.275, 3.529, 19.494], [8.246, 4.911, 22.128], [8.242, 8.79, 23.581], [8.304, 9.962, 19.994], [6.496, 3.502, 21.644], [8.296, 4.386, 19.737], [2.996, 6.025, 21.837], [6.525, 9.884, 18.114], [4.745, 4.912, 22.127], [1.244, -0.337, 22.113], [8.249, 6.351, 23.648], [1.259, 4.703, 20.082], [9.995, 0.782, 21.827], [2.413, 7.186, 18.428], [10.146, 6.93, 18.144], [3.966, 1.297, 16.678], [4.483, 2.345, 19.408], [4.743, 8.791, 23.585], [4.746, 6.35, 23.65], [3.208, 4.871, 17.866], [6.493, 8.754, 21.632], [4.744, 3.537, 23.596], [9.996, 6.028, 21.826], [4.744, 1.095, 23.642], [9.996, 8.757, 21.63], [6.496, 7.5, 23.218], [4.728, 6.198, 18.049], [4.651, 10.084, 20.014], [2.996, 8.752, 21.631], [8.319, 5.832, 18.03], [10.229, 3.459, 19.522], [1.534, 2.578, 18.636], [6.731, 1.884, 18.474], [1.245, 4.911, 22.126], [9.996, 7.499, 23.212], [1.246, 3.537, 23.598], [1.245, 1.094, 23.644], [0.673, 4.027, 12.284], [2.996, 7.5, 23.218], [2.995, 0.778, 21.826], [9.48, 6.895, 12.594], [4.957, 0.702, 18.306], [9.996, 2.244, 23.225], [6.495, 2.244, 23.224], [6.871, 3.402, 14.998], [0.613, 2.773, 16.719], [8.244, 3.537, 23.6], [8.245, 7.779, 15.025], [2.994, 3.501, 21.642], [4.854, 7.481, 19.574], [4.719, 4.821, 20.028], [4.744, -0.338, 22.112], [1.241, 6.35, 23.648], [6.495, 0.778, 21.829], [8.285, 0.607, 17.95], [2.972, 3.701, 19.459], [8.245, 1.095, 23.646], [3.054, 8.688, 19.476], [3.658, 1.198, 14.072], [8.253, 7.28, 19.797], [7.914, 0.397, 16.068], [1.244, 8.79, 23.584], [1.252, 5.994, 17.187], [8.245, -0.335, 22.112], [8.397, 5.072, 16.225], [0.299, 9.695, 14.042], [6.661, 8.469, 19.533], [2.995, 2.244, 23.222], [10.056, 7.904, 14.38], [9.229, 9.329, 17.71], [9.51, 4.976, 11.783], [1.58, 4.272, 15.993], [2.575, 10.022, 12.599], [1.448, 1.29, 15.667], [6.11, 1.246, 14.459], [6.296, 4.855, 18.031], [2.225, 5.128, 13.865], [1.214, 9.504, 19.86], [7.384, 8.899, 16.295], [0.96, 6.83, 15.435], [9.66, 1.994, 18.265], [6.436, 5.846, 14.102], [10.299, 4.516, 17.852], [9.573, 2.74, 15.382], [10.249, 1.026, 14.019], [3.881, 9.39, 17.733]]}, "run_times": ["melt and quench of 2 cells with the learned potential PET-MAD, 64 runs (162 atoms): 1,805 to 4,701 s each on 4 vCPUs (AMD EPYC, Intel Xeon).", "r²SCAN relaxation, 128 runs (162 atoms): 118 to 1,779 s each on 16 vCPUs (AMD EPYC, Intel Xeon).", "HSE06 single point, 4 runs (162 atoms): 430 to 992 s each on 16 vCPUs (AMD EPYC, Intel Xeon)."]}